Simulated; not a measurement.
{"formula": "Li2FeScO4", "space_group": "Imma", "property": "electric field gradients and quadrupole couplings", "method": {"name": "r²SCAN+U (U = 2.5 eV on Fe)", "program": "dft", "known_error": "In our tests on 74 crystals, none a known magnet or with a U, 83 quadrupole couplings lay typically 10% from the measured ones, but small ones can be far off, and in four salts with nearly degenerate d orbitals Fe's Mössbauer splittings were mostly 1.6 to 3 times too large."}, "notes": ["The gradients are for atoms at rest. Vzz is the tensor's principal value of largest size. A coupling is the size of eQVzz/h, for the isotope's tabulated quadrupole moment Q (Stone, IAEA, INDC(NDS)-0833, 2021). A site's number counts its element's sites in the structure's order.", "The gradients are those of the magnetic state, whose order, uneven filling of the orbitals or slight distortion can give a site a gradient or an asymmetry that the structure's symmetry forbids. Where it makes a site's atoms differ, the largest is given. An NQR line leaves out the hyperfine field of that order, which would split it.", "The remaining notes are on the crystal's structure and ground state.", "In our tests on oxides, the gap in r²SCAN with a U missed measured ones by 0.5 eV on average, and was about as often too wide as too narrow.", "r²SCAN+U can choose the wrong magnetic order, or give one to a crystal that really has none."], "caution": "Some of these results are doubtful; see the notes after them.", "values": {"sites": {"Li1": {"Vzz_1e21_V_per_m2": 0.064, "asymmetry": 0.35, "isotope": "7Li", "quadrupole_coupling_size_MHz": 0.062, "highest_NQR_line_MHz": 0.032}, "Li2": {"Vzz_1e21_V_per_m2": -0.057, "asymmetry": 0.94, "isotope": "7Li", "quadrupole_coupling_size_MHz": 0.055, "highest_NQR_line_MHz": 0.031}, "Fe": {"Vzz_1e21_V_per_m2": -1.24, "asymmetry": 0.41}, "Sc": {"Vzz_1e21_V_per_m2": -1.63, "asymmetry": 0.31, "Vzz_axis": "at 49° to its shortest bond (to O)", "isotope": "45Sc", "quadrupole_coupling_size_MHz": 8.67, "highest_NQR_line_MHz": 1.84}, "O1": {"Vzz_1e21_V_per_m2": -3.22, "asymmetry": 0.23, "isotope": "17O", "quadrupole_coupling_size_MHz": 2.0, "highest_NQR_line_MHz": 0.592}, "O2": {"Vzz_1e21_V_per_m2": 3.19, "asymmetry": 0.14, "isotope": "17O", "quadrupole_coupling_size_MHz": 1.98, "highest_NQR_line_MHz": 0.59}}}, "structure": {"cell": {"a": 5.966, "b": 6.103, "c": 8.48}, "sites": [["Li", "4a", 0, 0, 0], ["Li", "4c", 0.25, 0.25, 0.25], ["Fe", "4d", 0.25, 0.25, 0.75], ["Sc", "4b", 0, 0, 0.5], ["O", "8h", 0, 0.0182, 0.7471], ["O", "8i", 0.2397, 0.25, 0.5081]], "relaxed_in": "r²SCAN+U (U = 2.5 eV on Fe)", "starting_structure": "a calculated one, made by putting other elements into a structure from the Materials Project or the Crystallography Open Database and relaxing it with the learned potential PET-OMat"}, "ground_state": {"method": "r²SCAN+U", "program": "dft", "energy_above_hull_meV_per_atom": 47, "magnetic_order": "antiferromagnetic"}, "notes_on_the_results": {"notes": ["Where the asymmetry is near 1, Vzz's sign and axis say little."]}, "run_times": {"this_property": ["r²SCAN+U single point with electric field gradients (32 atoms, 144 k-points, spin-polarised): 46 s on 16 vCPUs (Intel Xeon)."]}}